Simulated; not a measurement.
{"formula": "CaAg2GeSe4", "space_group": "I222", "property": "infrared spectrum", "method": {"name": "r²SCAN+rVV10, from the harmonic vibrations at Γ and the Born charges, with the response to a field in r²SCAN", "program": "dft", "known_error": "In our tests of r²SCAN on 200 measured infrared and Raman lines of 41 crystals, half of the frequencies were within 1.6% and nine in ten within 7%, soft ones worst, but no intensity was compared with a measurement."}, "notes": ["By symmetry, the optical modes are 4A, seen in Raman spectra alone; and 6B1 + 5B2 + 6B3, seen in both Raman and infrared spectra.", "Only a few kinds of bond are examined in naming a mode's motion, so it may also stretch others.", "The lines are at their harmonic, transverse frequencies. Stability away from Γ wasn't calculated. Intensities are areas, averaged over directions and for a mole of the formula as it's written. A relative one has the largest as 100, and is null where symmetry forbids the line. Brackets give the direction of the field that is absorbed. Only the main shares of the kinetic energy are given.", "The remaining notes are on the crystal's structure and ground state.", "r²SCAN+rVV10 puts Cu's and Ag's filled d levels too high, so such a compound's gap is typically 0.6 to 1.1 eV too narrow, and can close."], "caution": "Some of these results are doubtful; see the notes after them.", "values": {"infrared_active_lines": 17, "strongest_line_cm-1": null}, "structure": {"cell": {"a": 7.121, "b": 7.367, "c": 7.431}, "sites": [["Ag", "4g", 0, 0.2997, 0], ["Ca", "2b", 0.5, 0, 0], ["Ge", "2c", 0, 0, 0.5], ["Se", "8k", 0.191, 0.1847, 0.3157]], "relaxed_in": "r²SCAN+rVV10", "starting_structure": "a calculated one, made by putting other elements into a structure from the Materials Project or the Crystallography Open Database and relaxing it with the learned potential PET-OMat"}, "ground_state": {"method": "r²SCAN+rVV10", "program": "dft", "energy_above_hull_meV_per_atom": 45, "magnetic_order": "none"}, "notes_on_the_results": {"notes": ["In r²SCAN+rVV10 the least direct gap is only 0.18 eV, under our limit of 0.3 eV, below which the response to a field may not be converged. So the spectrum's numbers are only as calculated, and none but the number of lines counts as a value.", "The Born charges, as means over directions and each element's atoms, are 1.17 for Ag, 2.73 for Ca, 2.62 for Ge and −1.92 for Se. A line's dipole needn't follow from the mean Born charges, since their principal values run from 0.55 to 1.62 for Ag and from −2.45 to −1.49 for Se.", "The highest longitudinal wave lies at 289 cm⁻¹."]}, "run_times": {"this_property": ["r²SCAN+rVV10 finite-difference Γ-point phonons with their ground state (8 atoms, 192 k-points): 7.0 min on 4 vCPUs (Intel Xeon 6975P-C).", "r²SCAN DFPT permittivity and Born charges with their ground state (8 atoms, 192 k-points, further k-points of its own for the field's response): 9.0 min on 4 vCPUs (Intel Xeon Platinum 8259CL).", "Together these used 64 vCPU-minutes."]}}